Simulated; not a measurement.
{"formula": "Li2Sc2PaSe6", "space_group": "C2/m", "property": "band gap", "method": {"name": "HSE06, without phonons or spin–orbit coupling", "program": "dft", "known_error": "We have no test on such magnets, and in our tests on four magnetic dioxides of actinides HSE06 missed the measured gap by 0.3 eV on average."}, "notes": ["The least direct gap is taken within one spin.", "HSE06 with spin–orbit coupling isn't set up here for magnets.", "Spin–orbit coupling, which is left out, splits a partly filled f shell, and may change this gap markedly.", "Coordinates of k are in the reciprocal axes of the conventional cell.", "The remaining notes are on the crystal's structure and ground state.", "Few compounds of Pa have been made, so a missing competing phase is likelier than usual.", "A partly filled 5f shell has several states in r²SCAN, and a calculation can end in one that is up to 0.1 eV per atom above the lowest, with another gap and another ranking of the magnetic orders.", "r²SCAN puts the filled 5f levels of protactinium too high and the empty ones too low, so the real gap may be much wider than r²SCAN's.", "The ground state's two gaps alone don't show whether spin–orbit coupling has inverted the bands.", "r²SCAN can choose the wrong magnetic order, or give one to a crystal that really has none."], "caution": "The crystal's structure or ground state is in some doubt; see the notes after the results.", "values": {"band_gap_eV": 1.63, "gap_type": "indirect", "valence_top_at": "zone-boundary point k = (0, 1, 0)", "conduction_bottom_at": "zone-boundary point k = (0.5, 0.5, −0.5)", "least_direct_gap_eV": 1.66, "least_direct_gap_at": "zone-boundary point k = (0.5, 0.5, −0.5)", "band_gap_with_spin_orbit_eV": null}, "structure": {"cell": {"a": 6.85, "b": 11.919, "c": 6.855, "beta": 109.72}, "sites": [["Li", "4g", 0, 0.1676, 0], ["Sc", "4h", 0, 0.3341, 0.5], ["Pa", "2c", 0, 0, 0.5], ["Se", "4i", 0.2635, 0, 0.2573], ["Se", "8j", 0.2491, 0.3252, 0.2588]], "relaxed_in": "r²SCAN", "starting_structure": "a calculated one from the Alexandria database"}, "ground_state": {"method": "r²SCAN", "program": "dft", "energy_above_hull_meV_per_atom": 23, "band_gap_eV": 0.29, "band_gap_with_spin_orbit_eV": 0.15, "magnetic_order": "ferromagnetic", "kind_of_order_is_decided_in_this_method": false}, "notes_on_the_results": {"notes": ["Both edges belong to the majority spin.", "The remaining notes are on the crystal's structure and ground state.", "The ground state's moments on protactinium are the spins alone, without the orbital moments that spin–orbit coupling brings. The real moments on protactinium, and their order, may be quite different, or they may vanish.", "The magnetic order is undecided, since the lowest states are too close to rank with confidence."]}, "run_times": {"this_property": ["HSE06 single point with band energies, 2 runs (11 atoms, 3×3×3 k-mesh, bands at 5 k-points, spin-polarised): 3.3 to 5.2 min each on 16 vCPUs (Intel Xeon).", "PBEsol+U single point, 2 runs (11 atoms, 12 k-points, spin-polarised): 16 s to 3.5 min each on 4 vCPUs (Intel Xeon).", "PBEsol+U search for the lowest filling of the orbitals (11 atoms, 12 k-points, spin-polarised, light settings): 25 s on 4 vCPUs (Intel Xeon).", "Together these used 2.6 vCPU-hours."]}}